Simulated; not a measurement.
{"formula": "CdZn4Se4S", "space_group": "Imm2", "property": "point defect", "of": {"defect": "N on S's site"}, "method": {"name": "r²SCAN supercell at one k-point, searched from several starting structures in PBEsol, corrected for its size, and set against HSE06's band edges", "program": "VASP 6.6.1, with our DFT code for the band edges and the permittivity, and pydefect 0.10.1 for the correction", "known_error": "Twenty-four acceptors' levels were 0.26 eV from measured ones on average, and mostly too deep; formation energies were 0.5 eV off for Schottky and Frenkel pairs, nearly all in halides, and a like calculation of neutral oxygen vacancies was 0.8 eV off."}, "notes": ["N₂ is taken as no richer than at 1000 K and 1 bar, and all else is at 0 K.", "Only the nearest neighbours are listed, so longer bonds may be left out.", "The remaining notes are on the crystal's structure and ground state.", "The gap in r²SCAN is typically 20 to 30% too narrow, by our tests."], "caution": "Some of these results are doubtful; see the notes after them.", "values": {"host_band_gap_eV": 2.3, "stable_charges": [0, -1], "further_charges_may_be_stable": true, "transition_levels": [{"charges": "0/-1", "above_valence_band_eV": null, "below_conduction_band_eV": null}], "formation_energy_with_fermi_level_at_valence_band_top_eV": {"+1": 3.64, "0": null, "-1": 3.15}, "formation_energy_with_fermi_level_in_mid_gap_eV": 2.0, "growth_for_these_energies": {"favours_the_defect": "most", "chemical_potentials_from_elements_at_0_K_eV": {"N": -1.03, "S": -1.79}, "in_equilibrium_with": ["the phases into which the crystal would decompose, in its place", "elemental Cd", "N₂ gas at 1000 K and 1 bar", "solid CdSe from the Materials Project", "solid ZnS from the Materials Project", "solid ZnSe from the Materials Project"]}}, "structure": {"cell": {"a": 4.03, "b": 20.11, "c": 5.722}, "sites": [["Cd", "2a", 0, 0, 0], ["Zn", "4d", 0, 0.203, 0.0213], ["Zn", "4d", 0, 0.4007, 0.0198], ["Se", "4d", 0, 0.105, 0.2758], ["Se", "4d", 0, 0.3016, 0.2743], ["S", "2b", 0, 0.5, 0.2309]], "relaxed_in": "r²SCAN", "starting_structure": "a calculated one from the Materials Project"}, "ground_state": {"method": "r²SCAN", "program": "our DFT code", "energy_above_hull_meV_per_atom": 13, "magnetic_order": "none"}, "notes_on_the_results": {"notes": ["Charges from +3 to −1 were calculated, in a supercell of 50 atoms whose images lie 9.9 Å apart. There, at one mean-value k-point, away from Γ, VASP relaxed 15 defect structures with PBEsol, and then, with r²SCAN, the best at each charge that the defect held. A relaxation stops, often at its first step in the second functional, once it is predicted to gain under 4 meV more in the first or 8 meV in the second, and that gain is counted. One that runs out of steps may have up to 50 meV left. The size correction (after Kumagai and Oba) uses a static permittivity of 9.5.", "Aligned by the mean electrostatic potential, HSE06's valence-band top lies 0.34 eV below r²SCAN's, and its conduction-band bottom 0.20 eV above r²SCAN's, whose gap is 1.76 eV with the supercell's settings. Unless it is said below, a deep level stays put while those edges move, so its depth changes by that edge's shift.", "The level (0/−1) isn't settled: at a charge of 0, the search for a trapped hole found only one that has at most a quarter of its orbital on any one atom, and whose depth this method can't give. Such a carrier can still be a small polaron that one atom shares with its neighbours. By r²SCAN or r²SCAN+rVV10, with the self-interaction taken out, most that we examined had over two thirds of their orbital on seven atoms. It isn't known whether the defect can turn positive.", "At a charge of −1, it has 2 Zn at 1.94 Å and 2 Cd at 2.19 Å, where S had 2 Zn at 2.33 Å and 2 Cd at 2.54 Å.", "At a charge of +1 it or the atoms near it can rearrange, but the best such structure that was found misses being stable by 0.56 eV where it comes nearest: it has 1 S at 1.82 Å, 2 Zn at 2.02 Å and 1 Cd at 2.27 Å, where S had 2 Zn at 2.33 Å and 2 Cd at 2.54 Å (of which 1 Cd is now 4.21 Å away), and lies 1.2 Å off the site, and one S atom has moved 1.1 Å towards the defect's site.", "These energies put the crystal 13 meV per atom above its competing phases of other formulas, which is within the functional's error, so it is taken as level with them, which narrows the chemical potentials' range or fixes them.", "These further numbers aren't settled. A state at a charge of 0 isn't counted, since a carrier might trap itself more deeply. If it is counted, then by r²SCAN's own states, at +3, +2, +1, 0 and −1, (0/−1) lies 0.04 eV above the valence-band top. A carrier in a wide orbital is counted from its band edge there, and moves with it from r²SCAN to HSE06. The energy of a hole in a wide orbital depends on the cell. At its one k-point, the perfect crystal's highest filled level lies 0.20 eV below the valence-band top. At a charge of 0 the search for a trapped hole found one that is bound by 0.32 eV, but only 23% of it lies on its leading atom. The distortion that traps the hole costs 0.17 eV, so that its light would peak at 1.82 eV.", "These numbers aren't settled, and are only for information. With the Fermi level at the valence-band top, the formation energy came out at 3.08 eV or less at a charge of 0. A bound isn't a run's energy, but that of the next charge with a weakly bound carrier added.", "With the Fermi level at the valence-band top, the formation energy is 5.00 eV at a charge of +3 and 3.60 eV at +2. By these runs those charges are never stable, and in a larger cell the defect may not keep them."]}, "run_times": {"this_property": ["Our DFT code, r²SCAN single point (10 atoms, 40 k-points): 6 s on 4 vCPUs (AMD EPYC 9R45).", "Our DFT code, HSE06 single point (10 atoms, 48 k-points): 54 s on 16 vCPUs (Intel Xeon).", "Our DFT code, r²SCAN single point with band energies (10 atoms, 100 k-points, bands at 4 k-points): 33 s on 4 vCPUs (Intel Xeon Platinum 8259CL).", "Our DFT code, r²SCAN DFPT Γ-point phonons, permittivity and Born charges with their ground state (10 atoms, 60 k-points, 405-point k-mesh for the density and further k-points of its own for the field's response): 6.5 min on 4 vCPUs (Intel Xeon 6975P-C).", "pydefect, finite-size charge corrections, 22 runs: 2 to 4 s each on 4 vCPUs (AMD EPYC), summing to 63 s.", "Its runs, timed or not, include those on the perfect crystal, and any on an element, but not those behind its hull of competing phases."]}}